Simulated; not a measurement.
{"formula": "K2ZrW3O12", "space_group": "R-3m", "property": "band gap", "method": {"name": "HSE06, without phonons or spin–orbit coupling, but for the values that name the coupling", "program": "dft"}, "notes": ["HSE06's band edges were sought on its k-mesh, at points where the ground state's bands lie at or near their edges, and where its own levels pointed to a narrower gap. So a place that symmetry doesn't fix is usually taken from those bands, and is only rough.", "The change that spin–orbit coupling makes to the gap is from HSE06 made self-consistent with it.", "Coordinates of k are in the reciprocal axes of the conventional cell."], "structure": {"cell": {"a": 7.322, "c": 18.285}, "sites": [["K", "6c", 0, 0, 0.3388], ["Zr", "3a", 0, 0, 0], ["W", "9d", 0.5, 0, 0.5], ["O", "18h", 0.1215, 0.8785, 0.184], ["O", "18h", 0.1336, 0.8664, 0.9336]], "relaxed_in": "r²SCAN", "starting_structure": "a calculated one from the Alexandria database"}, "values": {"band_gap_eV": 4.03, "gap_type": "indirect", "valence_top_at": "near k = (0.28, 0, 1.44)", "conduction_bottom_at": "near k = (0.33, 0.33, 0)", "least_direct_gap_eV": 4.06, "least_direct_gap_at": "near k = (0.36, 0.36, 0)", "band_gap_with_spin_orbit_eV": 3.85, "least_direct_gap_with_spin_orbit_eV": 4.03}, "ground_state": {"method": "r²SCAN", "program": "dft", "energy_above_hull_meV_per_atom": 42, "band_gap_eV": 3.06, "band_gap_with_spin_orbit_eV": 2.88, "magnetic_order": "none"}, "notes_on_the_results": {"on_the_method": {"known_error": "In our tests on 35 oxides of early transition metals to which it gave over 4 eV, HSE06's gap was always wider than the measured one, mostly an edge of absorption, by 1.0 eV on average."}}, "run_times": {"this_property": ["HSE06 single point with band energies, 2 runs (18 atoms): 17 s (16 k-points, bands at 3 k-points) and 24 s (25 k-points, bands at 6 k-points) on 16 vCPUs (AMD EPYC).", "HSE06+SOC single point with band energies (18 atoms, 16 k-points, bands at 3 k-points): 83 s on 16 vCPUs (AMD EPYC).", "Together these used 33 vCPU-minutes."]}}